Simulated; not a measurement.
{"formula": "CaSn2F6", "space_group": "C2/c", "property": "relaxed structure and formation energy", "method": {"name": "r²SCAN", "program": "dft", "known_error": "On oxides and halides in our tests, it missed measured formation enthalpies by 0.07 eV per atom and volumes by 1% on average. Its competing phases and elements may have used any of our builds. Put on one zero, their energies agreed within 0.13 meV per atom in nine of ten, but about one magnetic run in fifty ended in another state."}, "notes": ["The values with spin–orbit coupling rest on a further run, with no atom moved. All the others leave it out.", "The hull is built from a list of measured and predicted phases of these elements, in the same method. Most of those were relaxed by a learned potential and then loosely by DFT, which in a few left the potential's cell as it was.", "A label such as F1 counts that element's sites, in the structure's order.", "The formation energy is relative to fcc Ca, grey Sn and F₂ molecules.", "The gap of a halide in r²SCAN is typically 25 to 35% too narrow, by our tests."], "caution": "Some of these results are doubtful; see the notes after them.", "values": {"formation_energy_eV_per_atom": -2.979, "energy_above_hull_meV_per_atom": 47, "cohesive_energy_eV_per_atom": 4.52, "band_gap_eV": 3.94, "gap_is_direct": false, "least_direct_gap_eV": 4.0, "density_g_per_cm3": 4.57, "volume_Å3_per_atom": 15.8, "magnetic_order": "none", "formation_energy_with_spin_orbit_eV_per_atom": -2.972, "band_gap_with_spin_orbit_eV": 3.92, "least_direct_gap_with_spin_orbit_eV": 3.99, "dimensions_of_bonding": 3, "is_polar": false, "nearest_neighbours_Å": {"Sn–F": 2.07, "Ca–F": 2.31}, "neighbours": {"Ca": "8 F at 2.31 to 2.48 Å [CaF₈ square antiprism]", "Sn": "4 F at 2.07 to 2.26 Å [SnF₄, all to one side, with angles of 67 to 127°]", "F1": "1 Sn at 2.07 Å and 1 Ca at 2.44 Å", "F2": "1 Sn at 2.20 Å and 2 Ca at 2.31 and 2.48 Å", "F3": "2 Sn at 2.19 and 2.26 Å and 1 Ca at 2.32 Å"}, "shortest_distances_of_other_pairs_Å": {"Ca–Sn": 3.63, "Sn–Sn": 3.71, "Ca–Ca": 3.85}, "lowest_mixture_of_other_formulas": [{"formula": "SnF2", "space_group": "Pbcn", "share_of_atoms": 0.667, "formation_energy_eV_per_atom": -2.406, "structure_is_from": "our own calculations"}, {"formula": "CaF2", "space_group": "Fm-3m", "share_of_atoms": 0.333, "formation_energy_eV_per_atom": -4.245, "structure_is_from": "the Materials Project"}], "energy_above_that_mixture_meV_per_atom": 41}, "measured": ["Measured on CaSn2F6 (P-1): volume 16.73 Å³/atom (diffraction)."], "structure": {"cell": {"a": 9.589, "b": 11.355, "c": 5.37, "beta": 103.34}, "sites": [["Ca", "4e", 0, 0.1215, 0.25], ["Sn", "8f", 0.1749, 0.3873, 0.1035], ["F", "8f", 0.1268, 0.3023, 0.4141], ["F", "8f", 0.14, 0.0409, 0.6177], ["F", "8f", 0.1357, 0.1971, -0.0191]], "relaxed_in": "r²SCAN", "before_relaxation": {"source": "a calculated one from the Alexandria database", "space_group": "C2/c", "cell": {"a": 9.666, "b": 12.54, "c": 5.774, "beta": 102.95}, "sites": [["Ca", "4e", 0, 0.0866, 0.25], ["Sn", "8f", 0.1591, 0.3834, 0.1189], ["F", "8f", 0.0946, 0.3901, 0.4543], ["F", "8f", 0.1276, 0.0529, 0.6256], ["F", "8f", 0.1441, 0.2131, 0.1526]]}}, "notes_on_the_results": {"notes": ["DFT reaches this structure both by itself and after a learned potential has taken the relaxation's first steps. No distortion of lower symmetry was looked for, except any that an order of spins or orbitals brings, so the crystal may be unstable against one.", "The crystal's relaxation moved far from the starting structure.", "Through its 8 F, Ca shares edges with 2 Ca and 2 Sn, and corners with 6 Sn. Through its 4 F, Sn shares edges with 1 Ca and 1 Sn, and corners with 3 Ca.", "The crystal lies 47 meV per atom above another structure of this formula, a measured one (COD 1526708) in space group P-1. That structure has a formation energy of −3.026 eV per atom and 16.6 Å³ per atom, and is listed with 18 atoms in its primitive cell. On its own mesh of k-points, that structure's gap is 3.9 eV in r²SCAN.", "The SnF₂ in the mixture lies 4 meV per atom below a measured form, which is in space group C2/c (COD 1523455).", "No moments survive from a start with parallel spins.", "The band gap is indirect, from Γ to a point near k = (0.07, 0.07, 0.25). The least direct gap lies at a point near k = (0.07, 0, 0.21). Here k is in the reciprocal axes of the conventional cell."]}, "run_times": {"relaxation_and_ground_state": ["The learned potential PET-MAD, first guess at the structure, which DFT may not use (18 atoms): 16 s on 4 vCPUs (AMD EPYC).", "r²SCAN single point, 3 runs (18 atoms): from 9 s (24 k-points) to 17 s (36 k-points, spin-polarised) on 4 vCPUs (AMD EPYC), summing to 42 s.", "r²SCAN single point (18 atoms, 144 k-points): 9 s on 16 vCPUs (AMD EPYC).", "r²SCAN relaxation, 2 runs (18 atoms): 10 s (36 k-points, 6 steps) and 15 s (24 k-points, 12 steps) on 16 vCPUs (AMD EPYC).", "r²SCAN relaxation (18 atoms, 24 k-points, 2 steps): 11 s on 4 vCPUs (AMD EPYC).", "r²SCAN single point with band energies, 2 runs (18 atoms, 36 k-points): 7 s (bands at 32 k-points) and 11 s (bands at 92 k-points) on 16 vCPUs (AMD EPYC).", "r²SCAN+SOC single point with band energies (18 atoms, 24 k-points, bands at 13 k-points): 15 s on 16 vCPUs (AMD EPYC).", "Together these used 22 vCPU-minutes."]}}